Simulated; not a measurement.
{"film": "WSi2", "face": "tetragonal WSi₂(112)", "precursor": "WCl6", "co_reactants": ["SiCl4", "H2"], "about": "A calculated cycle of thermal atomic layer deposition (ALD), in growth on one face of the film itself, so it says nothing of nucleation on another material. Its values are calculated, and use a measurement only where they say so. The precursor and the process may never have been tried, and volatility wasn't calculated. * marks an adsorbed species, (g) a gas and (s) a solid. Formulas show which atoms are joined, and no multiple bonds.", "caveat": "In rev-vdW-DF2's tests of this slab with Cl, CO and an adatom, a finer k-mesh than the energies' moved an energy of adsorption by up to 0.005 eV (0.3%), a wider cell (where the site was the same) by 0.04 eV (2.4%), and more held layers by 0.09 eV (5.5%), where the percentages are of those energies' mean size. Its outer atoms shift off their symmetric places, in patterns that lie within 0.02 eV a cell of one another. The film is taken to be this form of the crystal, though it may grow in another, or be amorphous.", "series": ["Thermal ALD on tetragonal WSi₂(112) with SiCl4 and then H2, in which the metal's precursor changes", "Thermal ALD on tetragonal WSi₂(112) from WCl6, in which the co-reactant changes", "Thermal ALD from WCl6 and SiCl4 and then H2, in which the film or its face changes"], "conditions": "WCl6 at 10 Pa for 2 s, then SiCl4 at 100 Pa for 10 s, then H2 at 100 Pa for 10 s, each followed by 5 s in vacuum.", "method": {"slab": "The slab was cut from the crystal at rev-vdW-DF2's lattice (a = 3.226, c = 7.858 Å), and is 8.4 Å thick, with its lowest 57% of atoms held and Si outermost. In rev-vdW-DF2 it had the lowest surface energy of 19 endings of 9 low-index faces that aren't polar, each in its smallest cell, at chemical potentials midway between those of the film's equilibria with its two neighbouring solids.", "dft": "Plane-wave PAW DFT in our DFT code. Each adsorbed fragment and each step was calculated alone on a slab about 11 to 14 Å wide. Learned potentials proposed poses and paths, and rev-vdW-DF2 gave the structures and the adsorbates' harmonic vibrations. r²SCAN+rVV10, optB88-vdW and RPBE are single points on those. optB88-vdW is close kin to rev-vdW-DF2, so their agreement shows little. RPBE has no dispersion, and can leave a molecule unbound on those structures, which acts as a false barrier to its landing, so its kinetics means little for bulky precursors.", "network": "The steps were listed by rule: the loss of each ligand, the scissions of small fragments, chosen transfers of H and of ligands, and the ways to volatile products. A step outside that list may be faster. A metal complex or silane that any of our cycles doses is taken only in the pose in which it lands, even where a step makes it on the face. Some have a form that is lower by 0.2 to about 2 eV, so such a step can be far too slow.", "rates": "Harmonic transition-state theory, on the adsorbates' own modes less a saddle's lowest, with those under 50 cm⁻¹ raised to that, and ideal gases with their full entropy. There's no tunnelling, and equivalent paths count once. Diffusion and a molecule's landing in its adsorbed state are assumed to have no barrier. An atom joins or leaves a solid, with no barrier, as a bare adatom. On a flat face a lone one usually lies well above the solid, so the last ligand may leave more easily at a real step or island. A metal atom can also do so with one of the face's O, as at a kink, and in a further run with one halogen. Either can give etching, which may or may not be real. Where DFT's layers of a compound film's own elements, or of Al or Zn, gather into islands, atoms also pass straight between those and the solids, which can speed etching as well as growth, though a step's values are a lone adatom's. Other atoms first have to leave theirs.", "simulation": "Our own mean-field rate equations, with 15 sites a nm² and nothing fitted to measurements, ran from the clean face for up to 100 cycles. Residues can go on building up for thousands, so even a growth that isn't marked as still changing may later fall, or stop. By-products never return, one with a metal, Si or B but no C or H leaves no faster than its vapour pressure in that functional allows (where it isn't also a reactant, and the calculated solids and 100 Pa of O2 can make it up; RPBE's is often many powers of ten above the others', and can give false etching), and the face keeps its structure. In a cycle, residues stay on top and block the face, and a solid that their chemical potentials favour is only noted. The precursor was also run by itself, on the steps that all its cycles on this face share, and once more with its metal's carbides, nitrides, oxides and phosphides free to grow and one atomic layer of the film within reach. Any carbon of its own can also become graphite, with no barrier, in a third such run, and in no other. In those three its own O, and its N except on a nitride, are crowded as its other fragments are. No other solid has a surface of its own, so the model can miss the growth of an oxide that ends a real window. The cycles ended sooner only where they repeated exactly, or were very slow to integrate. Any others are marked as still changing if their deposit varied by over 5% plus 0.005 atoms a nm² in the last 30, unless they swing. A swing's mean can depend on the time steps. The metal and each calculated compound of the film's two elements can grow, with no barrier to nucleation or to mixing, though a bare metal atom reaches a compound only through its pure solid, and one atomic layer of the earlier film can react in each cycle, or in the whole of a reactant's run by itself. Many windows rest on that depth. Si or B that nothing takes up stays adsorbed, so its dose limits itself by assumption. Bare foreign adatoms that are under 1e-20 a site name no solid, unless the face also holds islands of them, or bare carbon chains.", "crowding": "A fragment's binding weakens as in DFT's layers of it, or of one with the same two or more atoms other than H, and steeply beyond the densest, which a small cell can make too sharp for a large ligand. Any other, and NH3, is raised by the layer's spreading pressure times its van der Waals footprint, and if it's volatile by at most its binding. Any attraction in DFT's layers is left out, unless single atoms gather into islands. A gas with a calculated vapour pressure counts as volatile above 1e-4 Pa, a sharp switch that can itself start or stop the growth. Only this cycle's own layers lend their curves, so another cycle on this face may crowd the same fragment differently. A molecule that may lie on top of the layer takes almost no room, so one that evaporates slowly can pile up past a layer. A metal complex's saddle is raised as its reactants are, and any other by the mean of its two sides. There are no hydrogen bonds between unlike species, so NH3 and H2O are hindered too much. In 5678 of our rev-vdW-DF2 calculations of a fragment or a saddle in a layer of another, made after this rule was chosen, the mean rise was 0.52 eV, and 0.80 eV by this rule, whose mean error was 0.50 eV (77% of the rises' mean size). 40% of those layers were of O, CO, Cl or F, and 75% on pure metals. A full layer can jam, since a step's products need their whole size in it, which can give a false lack of growth. Growth can be very sensitive to those sizes: making one residue 7% smaller cut one cycle's a hundredfold, and giving fragments that differ only in H their own sizes, in place of one, moved some onsets by over 200 K, in several functionals alike. The model also assumes that H crowds only H, that bare metal atoms crowd only each other, that a co-reactant's own O, N, halogen, Si, B, Al or Zn species crowd only each other (but for O beside a halide or oxide precursor), and that all the rest crowd each other. In DFT's layers those groups do crowd each other. The assumption stands in for a real layer's defects and for reactions on top of it, so the groups' amounts can add up to more than a real face holds. One further run has a single group."}, "checks_against_measurements": ["This model missed our pass mark against published processes (70% of each outcome right, and temperatures within 50 K, better than guessing their median and 75% in order). So did an earlier version, whose cases guided its changes. It ran at its own doses, on flat faces, and is fitted to no case, but wasn't built blind to any. Growth counted, self-limited or not, at any temperature that the paper tried, unless one foreign solid stayed favoured. The figures are rev-vdW-DF2's. Its new cases are too few for a pass. Of 6 processes that grew the metal, it grew it in 3, but all of those are just old cases with one more dose. In 6 that grew an oxide or a nitride, it grew no metal, but nothing else either. For 7 precursors, its temperatures of decomposition were a mean 219 K from the published ones (42% of the absolute temperature; +162 K with its sign), or 120 K (23%; +40 K) if their carbon can become graphite, against 85 K for guessing their median. Many of the published ones are only upper bounds, and one is disputed. On the old cases, which are no test of the changes, it grew the metal in 19 of the 24 that did (RPBE in 4, and rev-vdW-DF2 in 2 if every adsorbate crowds every other), and wrongly in 3 of the 11 that didn't. It was off by 78 K (16%; +58 K) in 18 lowest reported temperatures of growth, against 47 K for guessing, and by 267 K (50%; +255 K) in 8 of decomposition, or 126 K (24%; +37 K) with graphite, against 86 K. Temperatures outside 50 to 650 °C count as those ends, and without graphite 9 of the 15 precursors didn't decompose below 650 °C. Most of the processes that grew the metal burn the ligands of Ru, Rh or Ir, and none confirms the model's growth from a chloride, or of a silicide or an aluminide.", "Against the tabulated enthalpies of 26 whole reactions of 12 precursors (halides, carbonyls and RuO₄), for each molecule of precursor, the mean absolute error was 1.57 eV (47% of the mean size) in rev-vdW-DF2, 1.59 (47%) in r²SCAN+rVV10, 1.94 (57%) in optB88-vdW and 1.76 (52%) in RPBE. Every one was too far uphill in every method, so the methods' spread doesn't show this error. VASP repeated three of them in all but RPBE, and was a further 0.05 to 0.36 eV uphill (2% to 13% of the error). In rev-vdW-DF2, 93 differences between them of over 0.3 eV (5.1 on average) were 15% off, and 95% had the right sign. So rev-vdW-DF2 missed our pass mark (0.5 eV and 15%). For 3 that burn two precursors' ligands, the mean absolute error was 5.53 eV (8.9% of the mean size) in rev-vdW-DF2, 4.46 (7.1%) in r²SCAN+rVV10, 5.67 (9.1%) in optB88-vdW and 4.88 (7.8%) in RPBE. So rev-vdW-DF2 missed our pass mark (the same).", "Against 15 barriers of small molecules on Ru, Rh, Ir and NiAl, derived from measurements (three are those of functionals that match molecular beams, one of them RPBE), the mean absolute error was 0.41 eV (46% of the mean size) in rev-vdW-DF2, 0.50 (55%) in r²SCAN+rVV10, 0.35 (39%) in optB88-vdW and 0.16 (18%) in RPBE. On average rev-vdW-DF2 put the 7 from the gas 0.56 eV (77%) too low, the 5 splittings on the surface 0.29 eV (31%) too low and the 3 recombinations 0.28 eV (22%) too high. In rev-vdW-DF2, 29 differences between them of over 0.2 eV (0.87 on average) were 58% off, and 86% had the right sign. So rev-vdW-DF2 missed our pass mark (0.2 eV and 25%, with differences under 50% off and 85% right in sign). RPBE met it. Trends between faces are barely tested. No measured case had a halogen, a precursor or a large ligand, or was on Mo or a silicide.", "Against 9 binding energies of H, O and small molecules on Ru, Rh and Ir, derived from measurements, the mean absolute error was 0.33 eV (29% of the mean size) in rev-vdW-DF2, 0.49 (43%) in r²SCAN+rVV10, 0.33 (29%) in optB88-vdW and 0.29 (25%) in RPBE. In rev-vdW-DF2, all of them were too strong. RPBE's error is mostly that of NH₃ and two alkanes, which it binds too weakly or not at all. In rev-vdW-DF2, 7 differences between them of over 0.2 eV (0.61 on average) were 25% off, and 100% had the right sign. So rev-vdW-DF2 missed our pass mark (0.2 eV and 25%, with differences under 50% off and 85% right in sign). Trends between faces are barely tested. No measured case had a halogen, a precursor or a large ligand, or was on Mo or a compound."], "this_network": {"fragments": 27, "steps": {"with a saddle": 31, "with no saddle on their lowest proposed path": 2, "with an estimated top": 2, "dropped, since a fragment of theirs falls apart by itself": 1}, "layers": 7}, "how_steps_are_given": "Each functional's list is the reaction energy and the barrier (electronic, in eV), and log10 of the rate constant per second at 200, 300 and 400 °C. All are for the bare face, and count from reactants that lie apart, so crowding changes them. A rate is the constant times each reactant's coverage, and a landing's is for one site at its dose's pressure. The bonds and the prefactor are rev-vdW-DF2's, and the prefactor goes with the electronic barrier at 300 °C. The lists of fastest steps rank only scissions, chosen transfers and desorption, and not additions or most other reverse steps, which may be faster.", "cycle": {"simulation": "rev-vdW-DF2's at 400 °C", "outcome": "etching", "route": "A closed route for one unit of film, which doesn't run at any useful rate. It's pieced together from the commonest steps in any of that simulation's cycles, with a preference for taking up a co-reactant and for ordinary by-products.", "net": {"reaction": "WCl6(g) + 2 SiCl4(g) + 7 H2(g) → WSi2(s) + 14 HCl(g)", "electronic energy, and free energy at 200, 300 and 400 °C with each gas at 1 bar, in eV": {"rev-vdW-DF2": [6.23, 3.11, 2.46, 1.82], "r²SCAN+rVV10": [6.44, 3.33, 2.67, 2.03], "optB88-vdW": [7.27, 4.15, 3.5, 2.86], "RPBE": [5.33, 2.21, 1.56, 0.92]}, "agreement": "The functionals agree on the sign at 300 °C, where they differ by up to 1.94 eV, or 76% of its mean size.", "by_other_methods": {"about": "Enthalpy at 298 K, partly from measurement. The gases and the solid's free atoms are in each method, in Gaussians, with rev-vdW-DF2's vibrations. The atoms condense by their elements' measured enthalpies of sublimation (CRC Handbook, 2000), and a compound forms from its elements in rev-vdW-DF2. It has no spin–orbit coupling, whose lowering of a heavy atom would put deposition further downhill. No rate or simulation uses it. Against the tabulated enthalpies of 12 reductions of gaseous halides and oxides by H₂, the mean absolute error was 0.46 eV (20% of the mean size) in ωB97M-V, 0.55 (23%) in ωB97M(2) and 0.35 (15%) in CCSD(T). So ωB97M-V missed our pass mark (0.5 eV and 15%). On the 26 reactions by which the slabs' methods were checked, the mean absolute error was 0.72 eV (21% of the mean size) in ωB97M-V, 0.85 (25%) in ωB97M(2) and 0.32 (9.4%) in CCSD(T). On the 3 that burn ligands, the mean absolute error was 1.68 eV (2.7% of the mean size) in ωB97M-V, 1.68 (2.7%) in ωB97M(2) and 0.32 (2.1%) in CCSD(T) (on the 1 that gave a value). No scored case had Rh or Ir.", "enthalpy_at_25_°C_eV": {"CCSD(T)": 4.58, "ωB97M-V": 4.64, "ωB97M(2)": 5.19}}}, "doses": [{"dose": "WCl6", "sum": "WCl6(g) → W(s) + 6 Cl*", "steps": [{"step": "WCl6(g) → WCl6*", "rev-vdW-DF2": [-2.27, 0.0, 3.6, 3.6, 3.5], "r²SCAN+rVV10": [-2.83, 0.0, 3.6, 3.6, 3.5], "optB88-vdW": [-2.41, 0.0, 3.6, 3.6, 3.5], "RPBE": [-1.3, 0.0, 3.6, 3.6, 3.5]}, {"step": "WCl6* → WCl5* + Cl*", "rev-vdW-DF2": [-1.6, 0.03, 12.2, 12.3, 12.3], "r²SCAN+rVV10": [-1.64, 0.01, 12.4, 12.4, 12.4], "optB88-vdW": [-1.46, 0.02, 12.3, 12.4, 12.4], "RPBE": [-1.09, 0.0, 12.9, 12.9, 12.8], "bonds_at_the_saddle": "W–Cl 3.24 Å", "log10_prefactor": 12.5}, {"step": "WCl5* → WCl2* + 3 Cl*", "note": "In DFT further bonds parted beyond its top. No minimum was found for WCl4*, whose pieces stand for it.", "rev-vdW-DF2": [-3.22, 0.1, 11.9, 12.1, 12.2], "r²SCAN+rVV10": [-3.45, 0.07, 12.1, 12.3, 12.4], "optB88-vdW": [-3.14, 0.08, 12.0, 12.2, 12.3], "RPBE": [-3.73, 0.0, 13.0, 13.1, 13.1], "bonds_at_the_saddle": "W–Cl 3.26 Å", "log10_prefactor": 12.9}, {"step": "WCl2* → WCl* + Cl*", "rev-vdW-DF2": [-0.38, 0.02, 12.2, 12.3, 12.3], "r²SCAN+rVV10": [-0.39, 0.02, 12.2, 12.3, 12.3], "optB88-vdW": [-0.41, 0.01, 12.4, 12.4, 12.4], "RPBE": [-0.55, 0.0, 12.8, 12.7, 12.7], "bonds_at_the_saddle": "W–Cl 2.98 Å", "log10_prefactor": 12.5}, {"step": "WCl* → W* + Cl*", "rev-vdW-DF2": [0.96, 1.38, -2.3, 0.3, 2.1], "r²SCAN+rVV10": [1.02, 1.53, -3.9, -1.0, 1.0], "optB88-vdW": [0.95, 1.37, -2.2, 0.3, 2.1], "RPBE": [0.99, 1.49, -3.5, -0.7, 1.2], "bonds_at_the_saddle": "W–Cl 3.04 Å", "log10_prefactor": 12.4}, {"step": "W* → W(s)", "reaction_energy_eV": {"rev-vdW-DF2": -1.45, "r²SCAN+rVV10": -1.53, "optB88-vdW": -1.44, "RPBE": -1.31}}]}, {"dose": "SiCl4", "sum": "W(s) + 2 SiCl4(g) → WSi2(s) + 8 Cl*", "steps": [{"step": "SiCl4(g) → SiCl4*", "times": "2", "rev-vdW-DF2": [-0.41, 0.0, 4.8, 4.8, 4.7], "r²SCAN+rVV10": [-0.43, 0.0, 4.8, 4.8, 4.7], "optB88-vdW": [-0.52, 0.0, 4.8, 4.8, 4.7], "RPBE": [0.23, 0.23, -1.0, -0.3, 0.2]}, {"step": "SiCl4* → SiCl3* + Cl*", "times": "2", "rev-vdW-DF2": [-1.52, 0.43, 7.7, 8.5, 9.1], "r²SCAN+rVV10": [-1.64, 0.55, 6.5, 7.5, 8.2], "optB88-vdW": [-1.52, 0.43, 7.7, 8.5, 9.1], "RPBE": [-1.43, 0.76, 4.2, 5.6, 6.6], "bonds_at_the_saddle": "Cl–Si 2.20 Å", "log10_prefactor": 12.3}, {"step": "SiCl3* → SiCl2* + Cl*", "times": "2", "rev-vdW-DF2": [-0.4, 0.23, 10.1, 10.4, 10.7], "r²SCAN+rVV10": [-0.46, 0.26, 9.7, 10.2, 10.5], "optB88-vdW": [-0.33, 0.35, 8.8, 9.4, 9.8], "RPBE": [-0.19, 0.62, 5.8, 7.0, 7.8], "bonds_at_the_saddle": "Si–Cl 2.60 Å", "log10_prefactor": 12.4}, {"step": "SiCl2* → SiCl* + Cl*", "times": "2", "rev-vdW-DF2": [-0.26, 0.29, 9.4, 10.0, 10.4], "r²SCAN+rVV10": [-0.29, 0.36, 8.8, 9.4, 9.9], "optB88-vdW": [-0.25, 0.33, 9.1, 9.7, 10.1], "RPBE": [-0.37, 0.32, 9.1, 9.7, 10.1], "bonds_at_the_saddle": "Cl–Si 2.30 Å", "log10_prefactor": 12.6}, {"step": "SiCl* → Cl* + Si*", "times": "2", "rev-vdW-DF2": [-0.58, 0.32, 9.2, 9.8, 10.2], "r²SCAN+rVV10": [-0.56, 0.39, 8.5, 9.2, 9.7], "optB88-vdW": [-0.51, 0.35, 9.0, 9.6, 10.0], "RPBE": [-0.59, 0.38, 8.6, 9.3, 9.8], "bonds_at_the_saddle": "Si–Cl 2.27 Å", "log10_prefactor": 12.6}, {"step": "1/2 W(s) + Si* → 1/2 WSi2(s)", "times": "2", "reaction_energy_eV": {"rev-vdW-DF2": -0.52, "r²SCAN+rVV10": -0.62, "optB88-vdW": -0.48, "RPBE": -0.51}}]}, {"dose": "H2", "sum": "7 H2(g) + 14 Cl* → 14 HCl(g)", "steps": [{"step": "H2(g) → H2*", "times": "7", "rev-vdW-DF2": [-0.06, 0.0, 5.8, 5.7, 5.7], "r²SCAN+rVV10": [-0.06, 0.0, 5.8, 5.7, 5.7], "optB88-vdW": [-0.08, 0.0, 5.8, 5.7, 5.7], "RPBE": [0.02, 0.02, 5.8, 5.7, 5.7]}, {"step": "H2* → 2 H*", "times": "7", "rev-vdW-DF2": [-1.08, 0.65, 3.4, 4.4, 5.1], "r²SCAN+rVV10": [-1.31, 0.6, 3.8, 4.8, 5.4], "optB88-vdW": [-1.08, 0.72, 2.7, 3.8, 4.6], "RPBE": [-1.06, 0.73, 2.5, 3.7, 4.5], "bonds_at_the_saddle": "H–H 0.95 Å", "log10_prefactor": 10.1}, {"step": "Cl* + H* → HCl*", "times": "14", "rev-vdW-DF2": [1.84, 2.05, -8.0, -4.3, -1.7], "r²SCAN+rVV10": [2.06, 2.28, -10.4, -6.3, -3.4], "optB88-vdW": [1.88, 2.12, -8.8, -5.0, -2.3], "RPBE": [1.83, 2.1, -8.6, -4.8, -2.1], "bonds_at_the_saddle": "Cl–H 1.46 Å", "log10_prefactor": 13.7}, {"step": "HCl* → HCl(g)", "times": "14", "rev-vdW-DF2": [0.27, 0.27, 11.5, 11.9, 12.1], "r²SCAN+rVV10": [0.29, 0.29, 11.3, 11.7, 12.0], "optB88-vdW": [0.3, 0.3, 11.2, 11.6, 11.9], "RPBE": [-0.02, 0.0, 13.0, 13.1, 13.1], "log10_prefactor": 14.2}]}]}, "competing_reactions": {"fastest_steps_of_each_reactant_and_ligand": {"WCl6*": [{"step": "WCl6* → WCl5* + Cl*", "values": "as above"}, {"step": "WCl6* + Si* → WCl5* + SiCl*", "rev-vdW-DF2": [-1.02, 0.76, 4.7, 6.1, 7.1], "r²SCAN+rVV10": [-1.08, 0.78, 4.5, 6.0, 7.0], "optB88-vdW": [-0.95, 0.7, 5.4, 6.7, 7.6], "RPBE": [-0.5, 0.72, 5.1, 6.5, 7.4], "bonds_at_the_saddle": "W–Cl 4.19 Å, Cl–Si 2.25 Å", "log10_prefactor": 12.8}, {"step": "WCl6* + H* → WCl5* + HCl*", "note": "Its top isn't a converged saddle, but is held where a learned potential's was.", "rev-vdW-DF2": [0.24, -0.3, 1.9, 3.5], "r²SCAN+rVV10": [0.42, 1.33, -1.2, 1.2, 2.9], "optB88-vdW": [0.42, 1.29, -0.8, 1.5, 3.2], "RPBE": [0.74, 1.22, -0.1, 2.2, 3.7], "log10_prefactor": 12.9}, {"step": "WCl6* → WCl6(g)", "rev-vdW-DF2": [2.27, 2.27, -7.6, -3.6, -0.8], "r²SCAN+rVV10": [2.83, 2.83, -13.6, -8.5, -5.0], "optB88-vdW": [2.41, 2.41, -9.2, -4.9, -1.9], "RPBE": [1.3, 1.3, 2.7, 4.9, 6.4], "log10_prefactor": 16.3}], "SiCl4*": [{"step": "SiCl4* → SiCl4(g)", "rev-vdW-DF2": [0.41, 0.41, 11.9, 12.5, 12.9], "r²SCAN+rVV10": [0.43, 0.43, 11.8, 12.4, 12.7], "optB88-vdW": [0.52, 0.52, 10.8, 11.6, 12.1], "RPBE": [-0.23, 0.0, 13.0, 13.1, 13.1], "log10_prefactor": 16.1}, {"step": "SiCl4* → SiCl3* + Cl*", "values": "as above"}], "H2*": [{"step": "H2* → H2(g)", "rev-vdW-DF2": [0.06, 0.06, 11.3, 11.2, 11.2], "r²SCAN+rVV10": [0.06, 0.06, 11.4, 11.3, 11.2], "optB88-vdW": [0.08, 0.08, 11.1, 11.1, 11.1], "RPBE": [-0.02, 0.0, 12.2, 12.0, 11.8], "log10_prefactor": 11.8}, {"step": "H2* → 2 H*", "values": "as above"}, {"step": "H2* + Cl* → HCl* + H*", "rev-vdW-DF2": [0.76, 1.19, -2.6, -0.6, 0.9], "r²SCAN+rVV10": [0.74, 1.19, -2.5, -0.5, 0.9], "optB88-vdW": [0.79, 1.27, -3.4, -1.2, 0.3], "RPBE": [0.77, 1.32, -4.0, -1.7, -0.1], "bonds_at_the_saddle": "H–H 1.01 Å, H–Cl 1.60 Å", "log10_prefactor": 9.9}]}, "the_precursor_alone": {"about": "One dose and purge of the precursor on the clean face at 400 °C, in rev-vdW-DF2's simulation.", "gases_given_off_less_taken_up_per_nm2": {"WCl6(g)": -40, "WCl5(g)": 37, "SiCl2(g)": 6.7, "Cl2(g)": 4.3, "SiCl4(g)": 3.3, "WCl4(g)": 2.8}, "left_on_each_nm2": {"Cl*": 8.0}, "doubt": "For its gases to leave at 400 °C, the model's crowding has to weaken their binding: Cl2's by at least 2.6 eV and WCl4's by at least 2.9 eV. On a real face they may stay, or react in another way.", "one_of_its_routes": "WCl6(g) → WCl5(g) + 1/2 Cl2(g)", "steps": [{"step": "WCl6(g) → WCl6*", "values": "as above"}, {"step": "WCl6* → WCl5* + Cl*", "values": "as above"}, {"step": "WCl5* → WCl5(g)", "rev-vdW-DF2": [2.9, 2.9, -11.9, -6.7, -3.0], "r²SCAN+rVV10": [3.2, 3.2, -15.0, -9.3, -5.3], "optB88-vdW": [2.88, 2.88, -11.7, -6.5, -2.9], "RPBE": [1.32, 1.32, 5.0, 7.2, 8.8], "log10_prefactor": 18.8}, {"step": "2 Cl* → Cl2(g)", "times": "1/2", "note": "No minimum was found for Cl2*, whose pieces stand for it.", "rev-vdW-DF2": [4.8, 4.8, -35.3, -26.5, -20.4], "r²SCAN+rVV10": [5.24, 5.24, -40.0, -30.4, -23.7], "optB88-vdW": [4.87, 4.87, -36.0, -27.1, -20.9], "RPBE": [4.39, 4.39, -30.9, -22.9, -17.3], "log10_prefactor": 15.7}]}, "by_thermodynamics": {"about": "Each reactant's most favourable overall reaction by itself or with the film, whatever its rate, among the calculated solids and this network's gases, by rev-vdW-DF2's free energy at 300 °C.", "WCl6": {"reaction": "3/4 WSi2(s) + WCl6(g) → 7/4 W(s) + 3/2 SiCl4(g)", "electronic energy, and free energy at 200, 300 and 400 °C with each gas at 1 bar, in eV": {"rev-vdW-DF2": [-2.45, -2.86, -2.95, -3.03], "r²SCAN+rVV10": [-2.82, -3.24, -3.32, -3.4], "optB88-vdW": [-2.51, -2.92, -3.01, -3.09], "RPBE": [-2.68, -3.1, -3.18, -3.26]}, "agreement": "The functionals agree on the sign at 300 °C, where they differ by up to 0.37 eV, or 12% of its mean size."}, "SiCl4": "none", "H2": "none"}, "decomposition_in_the_gas": {"method": "Single points in Gaussian bases in our DFT code, on PBE0-D3(BJ) structures, for the single steps that a search with the learned potential OrbMol-v2 found likeliest. Saddles have transition-state theory's rates, and bonds that break without one a ceiling, from rejoining at every collision. The rates are for 10 Pa of the vapour in 100 Pa of N2, and are forward ones alone, so less is lost where the products rejoin. Surfaces, chains and routes of several steps aren't counted, and can be far faster. Against 5 measured rates of silanes' and aluminium alkyls' eliminations at high pressure, the rates were off by a mean factor of 18.1 in ωB97M-V, 19.8 in PBE0-D3(BJ) and 86.0 in r²SCAN-D4. As free-energy barriers, in ωB97M-V, 8 differences between them of over 0.2 eV (0.68 on average) were 29% off, and 100% had the right sign. So ωB97M-V missed our pass mark (tenfold, with differences under 50% off and 85% right in sign). No transition metal's rate was checked, nor the slowing at low pressure. These rates aren't in the simulation.", "WCl6": {"fastest_at_400_°C": "WCl6 → WCl5 + Cl", "log10 of a ceiling on the calculated channels' forward rate per second at 200, 300 and 400 °C": {"ωB97M-V": [-2.4, 0.5, 2.3], "PBE0-D3(BJ)": [-5.5, -1.7, 0.7], "r²SCAN-D4": [-8.5, -4.0, -1.0], "ωB97M(2)": [-4.7, -1.1, 1.1], "CCSD(T)": [-3.7, -0.4, 1.6]}}, "SiCl4": {"fastest_at_400_°C": "SiCl4 → SiCl3 + Cl", "log10 of a ceiling on the calculated channels' forward rate per second at 200, 300 and 400 °C": {"ωB97M-V": [-33.7, -25.2, -19.3], "PBE0-D3(BJ)": [-31.8, -23.6, -18.0], "r²SCAN-D4": [-31.6, -23.5, -17.9], "ωB97M(2)": [-33.3, -24.9, -19.1], "CCSD(T)": [-32.7, -24.4, -18.6]}}, "H2": {"fastest_at_400_°C": "H2 → 2 H", "log10 of a ceiling on the calculated channels' forward rate per second at 200, 300 and 400 °C": {"ωB97M-V": [-39.8, -31.6, -25.8], "PBE0-D3(BJ)": [-38.0, -30.1, -24.5], "r²SCAN-D4": [-39.4, -31.3, -25.6], "ωB97M(2)": [-39.8, -31.6, -25.8], "CCSD(T)": [-40.2, -31.9, -26.1]}}}}, "simulated_growth": {"about": "Simulated every 25 °C. Growth is the metal's atoms a nm² in the last cycle, and counts from 0.15. It's unlimited, as in chemical vapour deposition, if it's over 30 or if a dose of the precursor by itself still deposits over a quarter as much after 200 to 1,900 s of it, on the shared steps, which lack any traps or routes that this cycle's add. That deposit may then still be changing, by tenfold or more. What one reactant deposits otherwise is named at about that share, and etching is a net loss of the metal. Such rates assume an endless supply of gas. Self-limited growth needn't be saturated, since the cycle may clear the residues that stop a reactant by itself. A window is where growth is self-limited, the metal's share of the deposit is within 9 at.% of the film's, the precursor doesn't go on depositing with its residues, and no foreign solid is named. One is named only if it's favoured at the end of every dose (in unlimited growth, of the precursor's), among the elements and the incomplete set of compounds, nearly all binary, that were calculated. The face also has to hold over one atom a nm² of each of its foreign elements, even if only in whole ligands, so a solid may be favoured within a window too. Of several, the one that gains most for each of its atoms is named, though another may be more stable. All four functionals put every checked deposition from a halide, a carbonyl or RuO4 too far uphill, by about half of its enthalpy's mean size, so a lack of growth, or etching, may be false even where they agree.", "doubt": "Near or below the simulated amounts of Cl*, DFT's layers rebuild the face or react, so their saturation is unsure, and a real face may go on reacting.", "rev-vdW-DF2": {"outcomes": {"50 °C": "no growth of WSi2, with solid WCl4 favoured", "75 °C": "no growth of WSi2, with solid WCl3 favoured", "100 to 125 °C": "no growth of WSi2, with solid WCl4 favoured", "150 °C": "no growth of WSi2, with solid WCl3 favoured", "175 °C": "no growth of WSi2, with solid WCl2 favoured", "200 °C": "no growth of WSi2, with solid WCl3 favoured", "225 °C": "no growth of WSi2, with solid WCl2 favoured", "250 to 350 °C": "no growth of WSi2", "375 to 475 °C": "etching", "500 to 650 °C": "etching; a dose converts or removes nearly all of the main solid within reach, so the amounts may depend on that assumed depth"}, "°C": [100, 150, 200, 250, 300, 350, 400], "W in a cycle": [0, 0, 0, 0, -0.012, -0.039, -0.63], "Si in a cycle": [0, 0, 0, 0, -0.025, -0.078, -1.3], "W from the precursor alone": [0, 0, 0, 0, 0, -0.0059, -0.21], "where_the_film_loses_almost_only_Si,_which_can't_last": "50 to 75 °C", "at_350_°C_where_the_cycles_give_no_growth": {"left_on_each_nm2": {"Cl*": 4.8, "H*": 0.84}}}, "r²SCAN+rVV10": {"outcomes": {"50 °C": "no growth of WSi2, with solid WCl3 favoured", "75 °C": "no growth of WSi2, with solid WCl4 favoured", "100 °C": "no growth of WSi2, with solid WCl2 favoured", "125 °C": "no growth of WSi2, with solid WCl4 favoured", "150 °C": "no growth of WSi2, with solid WCl3 favoured", "175 °C": "no growth of WSi2, with solid WCl4 favoured", "200 °C": "no growth of WSi2, with solid WCl3 favoured", "225 to 400 °C": "no growth of WSi2", "425 to 550 °C": "etching", "575 to 650 °C": "etching; a dose converts or removes nearly all of the main solid within reach, so the amounts may depend on that assumed depth"}, "°C": [100, 150, 200, 250, 300, 350, 400], "W in a cycle": [0, 0, 0, 0, 0, -0.026, -0.14], "Si in a cycle": [-0.13, 0, 0, 0, 0, -0.051, -0.28], "W from the precursor alone": [0, 0, 0, 0, 0, 0, -0.024], "still_changing_in_the_last_cycle": "125 °C", "where_the_film_loses_almost_only_Si,_which_can't_last": "75 to 100 °C", "at_400_°C_where_the_cycles_give_no_growth": {"left_on_each_nm2": {"Cl*": 4.9, "H*": 1.1}}}, "optB88-vdW": {"outcomes": {"50 °C": "no growth of WSi2", "75 to 175 °C": "no growth of WSi2, with solid WCl4 favoured", "200 to 275 °C": "no growth of WSi2, with solid WCl3 favoured", "300 to 375 °C": "no growth of WSi2", "400 to 475 °C": "etching", "500 to 650 °C": "etching; a dose converts or removes nearly all of the main solid within reach, so the amounts may depend on that assumed depth"}, "°C": [100, 150, 200, 250, 300, 350, 400], "W in a cycle": [0, 0, 0, 0, 0, -0.07, -0.65], "Si in a cycle": [0, 0, 0, 0, -0.0055, -0.14, -1.3], "W from the precursor alone": [0, 0, 0, 0, 0, 0, -0.07], "still_changing_in_the_last_cycle": "75 °C", "at_375_°C_where_the_cycles_give_no_growth": {"left_on_each_nm2": {"Cl*": 5.0, "H*": 0.79}}}, "RPBE": {"outcomes": {"50 to 125 °C": "no growth of WSi2", "150 °C": "no growth of WSi2, with solid WCl2 favoured", "175 to 300 °C": "no growth of WSi2", "325 to 400 °C": "etching", "425 to 650 °C": "etching; a dose converts or removes nearly all of the main solid within reach, so the amounts may depend on that assumed depth"}, "°C": [100, 150, 200, 250, 300, 350, 400], "W in a cycle": [0, 0, 0, -0.0088, -0.13, -0.37, -2.1], "Si in a cycle": [-0.021, 0, 0, -0.018, -0.26, -0.73, -4.3], "W from the precursor alone": [0, 0, 0, 0, -0.045, "etches all within reach", "etches all within reach"], "where_the_film_loses_almost_only_Si,_which_can't_last": "100 to 125 °C", "at_300_°C_where_the_cycles_give_no_growth": {"left_on_each_nm2": {"Cl*": 4.8, "H*": 0.81}}}, "rev-vdW-DF2, if every adsorbate crowds every other": {"50 to 150 °C": "no growth of WSi2, with solid WCl4 favoured", "175 to 325 °C": "no growth of WSi2, with solid WCl3 favoured", "350 °C": "no growth of WSi2", "375 to 475 °C": "etching", "500 to 650 °C": "etching; a dose converts or removes nearly all of the main solid within reach, so the amounts may depend on that assumed depth"}, "rev-vdW-DF2, if a metal atom can join or leave the film with one halogen, as at a kink": {"50 °C": "no growth of WSi2", "75 to 100 °C": "etching", "125 to 650 °C": "etching; a dose converts or removes nearly all of the main solid within reach, so the amounts may depend on that assumed depth"}}, "one_simulated_cycle": {"about": "Cycle 47 of rev-vdW-DF2's simulation at 400 °C, on each nm². Only the largest amounts are given.", "doses": [{"dose": "WCl6", "gases_given_off_less_taken_up": {"WCl6(g)": -18, "WCl5(g)": 17, "Cl2(g)": 4.4, "SiCl4(g)": 1.3, "WCl4(g)": 0.86, "HCl(g)": 0.2}, "left_after_its_purge": {"Cl*": 8.0}, "change_in_solids": {"WSi2(s)": -0.63, "W(s)": 0.42}}, {"dose": "SiCl4", "gases_given_off_less_taken_up": {"WCl5(g)": 0.35, "WCl4(g)": 0.059, "Cl2(g)": 0.0055, "WCl6(g)": 0.0052}, "left_after_its_purge": {"Cl*": 5.3, "WCl3*": 0.19}, "change_in_solids": {"W(s)": -0.64}}, {"dose": "H2", "gases_given_off_less_taken_up": {"HCl(g)": 1.6, "H2(g)": -0.89}, "left_after_its_purge": {"Cl*": 4.4, "H*": 0.2}, "change_in_solids": {"W(s)": 0.23}}]}, "simulated_window_up_to_400_°C": {"rev-vdW-DF2": "none", "r²SCAN+rVV10": "none", "optB88-vdW": "none", "RPBE": "none", "agreement": "No functional has one.", "rev-vdW-DF2, if every adsorbate crowds every other": "none", "rev-vdW-DF2, if a metal atom can join or leave the film with one halogen, as at a kink": "none"}}